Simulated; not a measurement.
{"formula": "BiAuSe", "space_group": "P3m1", "property": "orbital make-up of the electronic states", "method": {"name": "r²SCAN+rVV10, with Löwdin's projections of the states", "program": "our DFT code", "known_error": "In our tests on 61 crystals, our DFT code and VASP agreed within 0.05 eV on a centre and 1 point on a share nine times in ten, but another choice of orbitals often changes a share by 10 to 60% of itself, and typically moves a centre by 0.1 eV, or by 0.3 for an early metal's d and 0.7 for a metal's p."}, "notes": ["Our DFT code projects the states on free atoms' orbitals, made orthogonal by Löwdin's method, and our own script averages over energy, so counts and shares are approximate.", "A shell's centre is the mean energy of the middle 80% of its filled states, over all its element's atoms, and its marks are the means around their 10% and 90% points. Its count includes its share of the bonds, so a formally empty shell has one too.", "Energies are from the Fermi level, and states are counted down to −12 eV, or −17 for Bi 6s, Bi 6p and Se 4p. A shell may have gaps between its marks, so its centre is a mean and needn't be a level. Weight in a distant band can pull a mark far out, and the centre too.", "Densities of states are of both spins, and are converged to about 5%, except beside narrow peaks and in dips. Those at the Fermi level are averaged over about 0.1 eV, so beside a steep edge they take in its tail.", "The rest of the states lies in shells that aren't named, such as most elements' outer s, or in no orbital, as between the atoms. Most metals' empty p shells aren't projected on, so their neighbours' counts and shares take in part of that weight.", "These states are calculated without spin–orbit coupling, which would split Au 5d, Bi 6p and Se 4p."], "structure": {"cell": {"a": 4.061, "c": 5.06}, "sites": [["Bi", "1a", 0, 0, 0], ["Au", "1b", "1/3", "2/3", 0.3203], ["Se", "1c", "2/3", "1/3", 0.6032]], "relaxed_in": "r²SCAN+rVV10", "starting_structure": "a calculated one from the Alexandria database"}, "values": {"filled_shells": {"Bi 6s": {"electrons_per_atom": 1.9, "centre_eV": -11.08, "lower_mark_eV": -12.7, "upper_mark_eV": -4.9}, "Bi 6p": {"electrons_per_atom": 2.8, "centre_eV": -3.75, "lower_mark_eV": null, "upper_mark_eV": -0.9}, "Au 5d": {"electrons_per_atom": 9.5, "centre_eV": -4.88, "lower_mark_eV": -5.9, "upper_mark_eV": -3.3}, "Se 4p": {"electrons_per_atom": 4.6, "centre_eV": -3.48, "lower_mark_eV": -6.1, "upper_mark_eV": -1.1}}, "states_at_the_fermi_level_per_eV_per_atom": 0.28, "mean_states_per_eV_per_atom_in_ranges_from_the_fermi_level": {"−1.5 to 0 eV": 0.36, "−0.3 to 0 eV": 0.27, "0 to 0.3 eV": 0.29, "0 to 1.5 eV": 0.41}, "shares_at_the_fermi_level_percent": {"Bi 6p": 50, "Se 4p": 24, "Au 5d": 10, "Bi 6s": 3, "the rest": 13}, "states_at_the_fermi_level_per_eV_per_atom_of_its_element": {"Bi 6s": 0.024, "Bi 6p": 0.42, "Au 5d": 0.081, "Se 4p": 0.21}}, "ground_state": {"method": "r²SCAN+rVV10", "program": "our DFT code", "energy_above_hull_meV_per_atom": 93, "magnetic_order": "none"}, "notes_on_the_results": {"notes": ["Part of Bi 6p lies far down, among the s bands, which pull its lower mark down to −7.7 eV, so that isn't given as a value.", "Within 1.5 eV of the Fermi level the density of states, per eV and atom and averaged over about 0.1 eV, is highest (0.59) at the lower end of that range. Within 1.5 eV of the Fermi level it is lowest (0.22) at −0.40 eV."]}, "run_times": {"this_property": ["Our DFT code, r²SCAN+rVV10 single point with density of states (3 atoms, 700 k-points, 4,693-point k-mesh for the density of states): 26 s on 4 vCPUs (AMD EPYC)."]}}